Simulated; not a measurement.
{"formula": "V2O3(SeO3)2", "space_group": "P2_1/c", "property": "point defect", "of": {"defect": "F on O's site", "site": ["O", "4e", 0.0643, 0.537, 0.8412]}, "method": {"name": "HSE06 supercell at one k-point, with the atoms held where r²SCAN+rVV10 left them after a search in PBEsol, and corrected for its size", "program": "VASP 6.6.1, with our DFT code for the band gap and the permittivities, and pydefect 0.10.1 for the correction"}, "notes": ["Only the nearest neighbours are listed, so longer bonds may be left out.", "In such a compound of V, HSE06's gap may be too wide as well as too narrow, and the levels' depths err with it.", "The remaining notes are on the crystal's structure and ground state.", "In our tests on thirteen oxides of pentavalent V, the gap in r²SCAN was from 13% narrower than the measured one to 30% wider, and more often wider."], "caution": "Some of these results are doubtful; see the notes after them.", "values": {"host_band_gap_eV": 3.3, "stable_charges": [1, 0], "further_charges_may_be_stable": true, "transition_levels": [{"charges": "+1/0", "above_valence_band_eV": 2.41, "below_conduction_band_eV": 0.89}]}, "structure": {"cell": {"a": 7.046, "b": 7.008, "c": 13.91, "beta": 101.2}, "sites": [["V", "4e", 0.0385, 0.1688, 0.4253], ["V", "4e", 0.388, 0.1286, 0.6313], ["Se", "4e", 0.0435, 0.72, 0.3581], ["Se", "4e", 0.4016, 0.6787, 0.6266], ["O", "4e", 0.0643, 0.537, 0.8412], ["O", "4e", 0.0918, 0.6967, 0.4829], ["O", "4e", 0.1708, 0.1707, 0.8932], ["O", "4e", 0.1864, 0.0618, 0.5305], ["O", "4e", 0.2023, 0.7355, 0.1656], ["O", "4e", 0.2025, 0.1924, 0.1654], ["O", "4e", 0.4672, 0.0974, 0.766], ["O", "4e", 0.4717, 0.7281, 0.4073], ["O", "4e", 0.4924, 0.1029, 0.3867]], "relaxed_in": "r²SCAN+rVV10", "starting_structure": "a calculated one from the Materials Project"}, "ground_state": {"method": "r²SCAN+rVV10", "program": "our DFT code", "energy_above_hull_meV_per_atom": 0, "magnetic_order": "none"}, "notes_on_the_results": {"notes": ["Charges from +1 to −1 were calculated, in a supercell of 104 atoms whose images lie 9.9 Å apart. There, at one mean-value k-point, away from Γ, VASP relaxed twelve defect structures with PBEsol, and then, with r²SCAN+rVV10, the best at each charge that the defect held. A relaxation stops, often at its first step in the second functional, once it is predicted to gain under 4 meV more in the first or 8 meV in the second, and that gain is counted. One that runs out of steps may have up to 50 meV left. The size correction (after Kumagai and Oba) uses a static permittivity of 5 to 26 by axis. Of three sites it is on the one that is lowest at a charge of +1, by 0.07 and 0.49 eV in PBEsol. Its other charges were started only there, and on another site its levels may differ. Of the nine sites that O has, only three were calculated.", "VASP then ran HSE06 on two of the defect's structures and on the perfect cell, with the atoms held. Those are the states that were stable in r²SCAN or might become so, and the hybrid hasn't tested any other charge. The valence-band top is the perfect cell's highest level, moved by r²SCAN's step from its k-point to the true top, and the gap of 3.3 eV is HSE06's by our DFT code.", "As the Fermi level rises through the gap, the defect's charge goes from +1 to 0. (+1/0) lies 2.41 eV above the valence-band top and 0.89 eV below the conduction-band bottom. No negative state was found to be stable in the gap (but no starting structure put a second electron into the first one's distortion).", "Counting from the valence-band top, the study from r²SCAN+rVV10's energies, in the same gap, has (+1/0) at 2.60 eV. That study's energy at a charge of 0 isn't plain r²SCAN's, whose self-interaction tends to spread a carrier. The trapped electron's energy is taken from its orbital, as calculated in the same structure without that carrier.", "At a charge of +1, it has 1 V at 1.83 Å, where O had 1 Se at 1.73 Å and 1 V at 1.89 Å (of which 1 Se is now 2.53 Å away). At a charge of 0, with one unpaired electron and 73% of the atoms' spin on one V, it has 1 V at 1.90 Å, where O had 1 Se at 1.73 Å and 1 V at 1.89 Å (of which 1 Se is now 2.34 Å away).", "At a charge of 0, HSE06 leaves a force of 1.1 eV/Å, net of any in the perfect cell, on an atom, so that state might gain up to some tenths of an eV by relaxing. With self-interaction taken out, the study in r²SCAN traps an electron 0.70 eV from the conduction-band bottom, at a charge of 0. Methods can differ by half an eV or more on such a carrier, even on one structure.", "At a charge of −1 the extra electrons spread widely from each of the search's usual starting structures that settled in PBEsol, whose conduction band lies too low. So four distorted starting structures were relaxed again at a k-point where that band lies 0.06 eV higher. None gave a settled structure with those electrons localised in the gap. A DX centre isn't ruled out.", "The remaining notes are on the crystal's structure and ground state.", "Learned potentials relaxed some other structures of this formula and put them higher, and DFT didn't calculate them, so one may still be lower."], "on_the_method": {"known_error": "Twenty donors' levels were 0.13 eV from measured ones on average, but the eight deeper than 0.1 eV were 0.3 off and the worst 1.2."}}, "run_times": {"this_property": ["Our DFT code, r²SCAN single point, 2 runs (52 atoms): 10 s (18 k-points) and 24 s (72 k-points) on 16 vCPUs (AMD EPYC).", "Our DFT code, r²SCAN single point with band energies, 3 runs (52 atoms): from 13 s (18 k-points, bands at 5 k-points) to 37 s (18 k-points, bands at 66 k-points) on 16 vCPUs (AMD EPYC), summing to 64 s.", "Our DFT code, HSE06 single point (52 atoms, 18 k-points): 4.8 min on 32 vCPUs (AMD EPYC).", "Our DFT code, r²SCAN DFPT Γ-point phonons, permittivity and Born charges with their ground state (52 atoms, 24 k-points, further k-points of its own for the field's response): 5.8 min on 16 vCPUs (AMD EPYC).", "pydefect, finite-size charge corrections, 15 runs: 2 to 5 s each on 4 vCPUs (AMD EPYC), summing to 53 s.", "Its runs, timed or not, include those on the perfect crystal, and the semilocal search for the defect's structures."]}}